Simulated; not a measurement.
{"formula": "Cs3TmAc2Se6", "space_group": "C2/m", "property": "relaxed structure and formation energy", "method": {"name": "r²SCAN+rVV10", "program": "our DFT code", "known_error": "On compounds with a large volume per atom in our tests, it missed measured formation enthalpies by 0.06 eV per atom and volumes by 1.7% on average."}, "notes": ["A learned potential took the relaxation's first steps, and DFT finished it. No distortion of lower symmetry was looked for, except any that an order of spins or orbitals brings, so the crystal may be unstable against one.", "The values with spin–orbit coupling rest on a further run, with no atom moved. All the others leave it out. In our tests on six compounds, our DFT code and VASP differed by 0.01 eV per atom on average in the coupling's effect on the formation energy.", "The hull is built from a list of measured and predicted phases of these elements, in the same method. Most of those were relaxed by a learned potential and then loosely by DFT, which in a few left the potential's cell as it was.", "A label such as Cs1 counts that element's sites, in the structure's order.", "The formation energy is relative to bcc Cs, hcp Tm (taken without spin, though weak 5d moments would lower that metal by about 25 meV per atom in r²SCAN with 4f frozen), fcc Ac and trigonal Se.", "Our list of phases has no other structure of this formula, so none was compared.", "Tm is calculated as trivalent, with its 4f electrons held in the core, so their moment and levels are left out. Its PAW file is pslibrary's, regenerated with an added f projector that was set by agreement with VASP.", "Holding 4f in the core leaves false steps in formation energy from one lanthanide to the next. The energy above the hull mostly cancels these steps. A frozen 4f shell overstates the lanthanides' contraction. In our r²SCAN tests against measured cells, insulators' volumes were typically 2% too large with Pr or Nd and 1 to 2% too small with Dy to Tm, against 0.5% too large with Y, La or Lu. Tm's empty 4f level may really lie below the conduction band, and narrow the gap.", "Actinium has no stable isotope, so this crystal is radioactive.", "The gap in r²SCAN+rVV10 is usually too narrow, unless a real 4f level lies inside it.", "With spin–orbit coupling a gap in r²SCAN+rVV10 is usually too narrow, so it needn't be nearer the real one than the gap without.", "Its values with spin–orbit coupling are our DFT code's without it, plus the changes that VASP finds in r²SCAN, since our DFT code can't add it with our PAW files that hold 4f electrons in the core."], "structure": {"cell": {"a": 7.707, "b": 13.343, "c": 8.725, "beta": 107.15}, "sites": [["Cs", "2a", 0, 0, 0], ["Cs", "4g", 0, 0.329, 0], ["Tm", "2d", 0, 0.5, 0.5], ["Ac", "4h", 0, 0.1663, 0.5], ["Se", "4i", 0.2549, 0, 0.6947], ["Se", "8j", 0.2193, 0.3448, 0.6925]], "relaxed_in": "r²SCAN+rVV10", "before_relaxation": {"source": "a calculated one from the Alexandria database", "space_group": "C2/m", "cell": {"a": 7.797, "b": 13.502, "c": 8.813, "beta": 107.2}, "sites": [["Cs", "2a", 0, 0, 0], ["Cs", "4g", 0, 0.3309, 0], ["Tm", "2d", 0, 0.5, 0.5], ["Ac", "4h", 0, 0.1664, 0.5], ["Se", "4i", 0.2525, 0, 0.692], ["Se", "8j", 0.2196, 0.3441, 0.6908]]}}, "values": {"formation_energy_eV_per_atom": -2.059, "energy_above_hull_meV_per_atom": 19, "band_gap_eV": 2.51, "gap_is_direct": false, "least_direct_gap_eV": 2.7, "density_g_per_cm3": 5.79, "volume_Å3_per_atom": 35.72, "magnetic_order_without_4f_moments": "none", "formation_energy_with_spin_orbit_eV_per_atom": -2.046, "band_gap_with_spin_orbit_eV": 2.35, "least_direct_gap_with_spin_orbit_eV": 2.57, "dimensions_of_bonding": 3, "is_polar": false, "nearest_neighbours_Å": {"Tm–Se": 2.88, "Ac–Se": 3.11, "Cs–Se": 3.57}, "neighbours": {"Cs1": "6 Se (4 at 3.57 and 2 at 3.75 Å)", "Cs2": "6 Se (2 at 3.57, 2 at 3.59 and 2 at 3.72 Å)", "Tm": "6 Se (4 at 2.88 and 2 at 2.89 Å) [TmSe₆ octahedron]", "Ac": "6 Se at 3.11 Å [AcSe₆ octahedron, angles 80 to 96°]", "Se1": "1 Tm at 2.89 Å, 2 Ac at 3.11 Å and 3 Cs (2 at 3.59 and 1 at 3.75 Å)", "Se2": "1 Tm at 2.88 Å, 2 Ac at 3.11 Å and 3 Cs (2 at 3.57 and 1 at 3.72 Å)"}, "lowest_mixture_of_other_formulas": [{"formula": "CsAcSe2", "space_group": "R-3m", "share_of_atoms": 0.667, "formation_energy_eV_per_atom": -2.103, "structure_is_from": "Alexandria"}, {"formula": "CsTmSe2", "space_group": "R-3m", "share_of_atoms": 0.333, "formation_energy_eV_per_atom": -2.029, "structure_is_by_analogy": true}], "energy_above_that_mixture_meV_per_atom": 19}, "notes_on_the_results": {"notes": ["Through its 6 Se, Tm shares edges with 6 Ac. Through its 6 Se, Ac shares edges with 3 Tm and 3 Ac. That count leaves out Cs.", "No moments survive from a start with parallel spins.", "The band gap is indirect, from Γ to the zone-boundary point k = (0, 1, 0). The least direct gap lies at a point near k = (0.52, 0.36, −0.47). Here k is in the reciprocal axes of the conventional cell.", "In VASP's r²SCAN, the gap with spin–orbit coupling is 2.41 eV, against 2.57 eV without it. Its band edges weren't searched for again with spin–orbit coupling, so its gap with that may be too wide."]}, "run_times": {"relaxation_and_ground_state": ["The learned potential PET-OMat, first guess at the structure, which DFT may not use (12 atoms): 9 s on 4 vCPUs (AMD EPYC).", "Our DFT code, r²SCAN+rVV10 single point (12 atoms, 3×3×3 k-mesh, spin-polarised): 1.8 min on 4 vCPUs (Intel Xeon).", "Our DFT code, r²SCAN+rVV10 relaxation, 2 runs (12 atoms): 49 s (100 k-points, 2 steps) and 97 s (3×3×3 k-mesh, 8 steps) on 16 vCPUs (Intel Xeon).", "Our DFT code, r²SCAN+rVV10 single point with band energies, 3 runs (12 atoms, 3×3×3 k-mesh): from 9 s (bands at 26 k-points) to 28 s (bands at 81 k-points) on 16 vCPUs, summing to 56 s."]}}